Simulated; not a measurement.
{"formula": "Ca4LaO(BO3)3", "space_group": "Cm", "property": "elastic stiffness", "method": {"name": "r²SCAN, from the stresses under strains of about 1% with the atoms relaxed, at 0 K", "program": "dft", "known_error": "In our tests of r²SCAN on semiconductors and insulators without moments, the bulk modulus was typically 6% from the measured one (167 crystals), and the shear modulus 4%, mostly too high (57)."}, "notes": ["The constants are the independent ones, in Voigt's notation, with x along a and y in the plane of a and b.", "The first three moduli are a polycrystal's, as Hill's means of Reuss's and Voigt's bounds, and they give the sound speeds and the Debye temperature. The hydrostatic bulk modulus is a single crystal's, in the limit of zero pressure. The minimum conductivity is Cahill's estimate of what vibrations alone would carry in the same solid fully disordered, at high temperature, and isn't the crystal's.", "An elastically stable crystal can still have unstable vibrations.", "The remaining notes are on the crystal's structure and ground state.", "The gap in r²SCAN is typically 20 to 30% too narrow, by our tests."], "structure": {"cell": {"a": 8.147, "b": 16.047, "c": 3.628, "beta": 101.4}, "sites": [["Ca", "4b", 0, 0.1144, 0], ["Ca", "4b", 0.1287, 0.3186, 0.3381], ["La", "2a", 0.3532, 0, 0.6652], ["B", "2a", 0.7412, 0, 0.3764], ["B", "4b", 0.3128, 0.1958, 0.7578], ["O", "2a", 0.1734, 0, 0.0818], ["O", "2a", 0.5683, 0, 0.279], ["O", "4b", 0.1601, 0.1687, 0.5588], ["O", "4b", 0.322, 0.2707, 0.9453], ["O", "4b", 0.326, 0.4252, 0.4247], ["O", "4b", 0.4554, 0.1485, 0.7631]], "relaxed_in": "r²SCAN", "starting_structure": "a measured one from the Crystallography Open Database"}, "values": {"bulk_modulus_GPa": 103, "shear_modulus_GPa": 41.3, "young_modulus_GPa": 109, "poisson_ratio": 0.32, "elastically_stable": true, "elastic_constants_GPa": {"C11": 159, "C12": 68.9, "C13": 83.9, "C22": 165, "C23": 67.1, "C33": 160, "C44": 33.3, "C55": 40.4, "C66": 49.0, "C15": -2.0, "C25": 1.3, "C35": 5.6, "C46": 6.6}, "density_g_per_cm3": 3.51, "hydrostatic_bulk_modulus_GPa": 102, "bulk_modulus_bounds_GPa": [102, 103], "shear_modulus_bounds_GPa": [40.5, 42.1], "universal_anisotropy_index": 0.21, "bulk_over_shear_modulus": 2.48, "young_moduli_along_x_y_z_GPa": [106, 127, 107], "linear_compressibilities_along_x_y_z_per_TPa": [3.1, 3.48, 3.19], "longitudinal_sound_speed_km_per_s": 6.7, "transverse_sound_speed_km_per_s": 3.43, "mean_sound_speed_km_per_s": 3.84, "debye_temperature_K": 487, "minimum_lattice_thermal_conductivity_W_per_m_K": 1.4}, "ground_state": {"method": "r²SCAN", "program": "dft", "energy_above_hull_meV_per_atom": 1, "magnetic_order": "none"}, "run_times": {"this_property": ["r²SCAN relaxation in a fixed cell for the elastic constants, 9 runs (18 atoms, 81 k-points): from 10 s (3 steps) to 31 s (7 steps) on 16 vCPUs, summing to 2.8 min."]}}